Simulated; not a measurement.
{"material": "amorphous Ta₀.₉Sc₀.₁O₂.₄ on monolayer WS₂", "family": "amorphous insulators on monolayer channels", "design": {"channel": "WS2", "host": "Ta", "guest": "Sc", "share": 0.1, "nitrogen": 0}, "what": "one periodic stack of amorphous Ta₀.₉Sc₀.₁O₂.₄ and monolayer WS₂, with two interfaces", "formula": "Sc3Ta29W12H8O81S24", "method": "A stack is periodic, with one perfect trigonal prismatic sheet of 12 formula units between the two faces of a film of the insulator. The film was melted and quenched alone by the learned potential PET-MAD, with every mass set to 25 u, and four hydrogens on each face, which extra anions balance (two H₂O in an oxide). Restraints kept it within 21 Å, the anions apart, and each hydrogen on an anion near its face. That potential, with D3's dispersion, laid the sheet on the film and set the stack's height. Then r²SCAN+rVV10 relaxed its atoms for up to about eight steps at Γ, and r²SCAN at one other k-point lined up the sheet and the film's middle by the potentials at their atoms. The insulator's edges are medians over 6 cells of the glass alone, which PET-MAD quenched and r²SCAN relaxed. They are from PBE0 with 1/ε∞ of exact exchange, in one snapshot of PET-MAD's zero-point and 300 K vibrations. The sheet is cut from the 2H crystal, as r²SCAN+rVV10 relaxes that. Its edges are the free sheet's in HSE06, each moved as spin–orbit coupling moves r²SCAN's. The code is our DFT code, but for the crystal, the spin–orbit shifts and the glass's ε∞, which are VASP's.", "check_against_measurements": {"summary": "This method failed its check, against 20 barriers for holes by photoemission on MoS₂ and WS₂ of one or more layers. A change of insulator was 1.31 eV off (root mean square), where 0.5 was allowed and predicting no change gives 1.28. The values were 1.0 eV off, and the worst, one each of TiO₂ and ZnO, 2.5 eV. Three changes of channel on silica were 0.95 eV off, against 0.57. Six conduction edges by internal photoemission were from 0.4 eV too low to 1.4 eV too high. These figures are from before hydrogen was tethered to the anions in the melt. The channel's gap, which the barrier for electrons subtracts, is unchecked, as are the density, the permittivity and the bonds.", "properties": {}}, "caveats": ["The barriers rest on the dipoles of the film's faces, which the potential and the assumed amount of hydrogen set, and the standard errors leave that out. The potential feels no long-range field, and nothing keeps a film unpolarised. So a stack's barriers are for the film's middle, between faces whose own can differ by 2 eV. An insulator that is grown on a sheet may meet it quite differently, and its screening of the sheet's gap isn't included.", "A stack has a gap if r²SCAN gives it over 0.3 eV at its one k-point. The others are averaged in, and the mean is unsound if they are the majority.", "By our own rule, a cell is partly crystallised if its cations' strongest Bragg peak is over half a perfect crystal's. Glassy ones have 0.15 to 0.4 of it, and some lie between.", "The hybrid's gaps of these glasses can miss those of real films by about 2 eV either way. Silica's is 9.9 eV against a measured 8.9 (Afanas'ev and Stesmans, 2000).", "The quick quench leaves defects in some films, such as molecules of water, or silicon with under four anions."], "this_stack": {"electron_barrier_ev": 0.52, "hole_barrier_ev": 2.971, "r2scan_gap_at_one_k_point_ev": 2.245}, "mean_of_all_stacks": {"electron_barrier_ev": 0.782, "hole_barrier_ev": 2.702, "percent_with_a_gap": 100.0}, "partly_crystallised": false, "strongest_bragg_peak_of_the_cations": 0.389, "closest_pair_across_without_hydrogen": {"atoms": "S–O", "angstrom": 3.11}, "hydrogens_on_no_anion": 0, "oxygens_with_two_or_more_hydrogens": 0, "quench_ps": 14.4, "structure_from_learned_potential": {"lattice_angstrom": [[10.97, 0.0, 0.0], [-5.485, 9.5, 0.0], [0.0, 0.0, 26.188]], "sites_fractional": [["W", 0.1424, 0.6563, 0.0524], ["S", 0.8091, 0.323, 0.9932], ["S", 0.8096, 0.3236, 0.1125], ["W", 0.3094, 0.9901, 0.0522], ["S", 0.9757, 0.6565, 0.993], ["S", 0.9762, 0.6566, 0.1121], ["W", 0.1419, 0.1561, 0.053], ["S", 0.8094, 0.8235, 0.9933], ["S", 0.8095, 0.8232, 0.1126], ["W", 0.3094, 0.4899, 0.0529], ["S", 0.9759, 0.1563, 0.9933], ["S", 0.9758, 0.1569, 0.1126], ["W", 0.476, 0.8227, 0.0521], ["S", 0.1429, 0.4893, 0.9932], ["S", 0.1423, 0.4902, 0.1122], ["W", 0.4756, 0.3229, 0.0533], ["S", 0.1424, 0.9902, 0.993], ["S", 0.1433, 0.9897, 0.1124], ["W", 0.6422, 0.6571, 0.0529], ["S", 0.3084, 0.3226, 0.9938], ["S", 0.3091, 0.3233, 0.1124], ["W", 0.8092, 0.9897, 0.053], ["S", 0.4754, 0.6556, 0.9928], ["S", 0.4753, 0.657, 0.1123], ["W", 0.6426, 0.157, 0.053], ["S", 0.3093, 0.8232, 0.9924], ["S", 0.3094, 0.8236, 0.111], ["W", 0.8098, 0.4896, 0.0529], ["S", 0.4767, 0.1576, 0.9934], ["S", 0.4748, 0.1556, 0.1123], ["W", 0.9757, 0.8231, 0.0528], ["S", 0.643, 0.4898, 0.9939], ["S", 0.643, 0.4904, 0.1124], ["W", 0.9756, 0.3228, 0.0528], ["S", 0.6429, 0.9906, 0.993], ["S", 0.6414, 0.9895, 0.1122], ["O", 0.9019, 0.3587, 0.3599], ["O", 0.6802, 0.3803, 0.3221], ["O", 0.4726, 0.3489, 0.8954], ["O", 0.4734, 0.6263, 0.809], ["O", 0.9443, 0.7577, 0.4773], ["O", 0.94, 0.7038, 0.6638], ["Ta", 0.4374, 0.4937, 0.7564], ["O", 0.3469, 0.3281, 0.7986], ["O", 0.2931, 0.546, 0.6211], ["O", 0.3833, 0.1526, 0.3921], ["O", 0.0665, 0.3247, 0.2813], ["O", 0.8182, 0.5532, 0.7985], ["Ta", 0.535, 0.9703, 0.5683], ["O", 0.1295, 0.9364, 0.5454], ["O", 0.9992, 0.6405, 0.5798], ["O", 0.1491, 0.3802, 0.7598], ["O", 0.2663, 0.8131, 0.309], ["O", 0.0752, 0.0146, 0.431], ["O", 0.9377, 0.1492, 0.4598], ["O", 0.1633, 0.7342, 0.4891], ["Ta", 0.805, 0.9775, 0.7428], ["O", 0.1289, 0.1168, 0.7391], ["O", 0.7271, 0.4313, 0.6094], ["O", 0.011, 0.1861, 0.5597], ["Ta", 0.884, 0.0109, 0.4085], ["O", 0.0793, 0.5325, 0.6816], ["Ta", 0.9104, 0.1789, 0.6156], ["O", 0.8981, 0.3518, 0.7953], ["O", 0.5182, 0.508, 0.6024], ["Ta", 0.4693, 0.0251, 0.7001], ["Ta", 0.9126, 0.2228, 0.3234], ["O", 0.1605, 0.8457, 0.3925], ["Sc", 0.7253, 0.3365, 0.7677], ["O", 0.1481, 0.7081, 0.2107], ["Ta", 0.264, 0.3746, 0.2614], ["Ta", 0.1118, 0.2977, 0.4923], ["O", 0.5687, 0.044, 0.4983], ["Ta", 0.4181, 0.5843, 0.5672], ["Ta", 0.8027, 0.4584, 0.3832], ["Ta", 0.4223, 0.7712, 0.795], ["Ta", 0.1347, 0.8922, 0.4599], ["O", 0.5024, 0.2795, 0.5279], ["O", 0.6177, 0.8885, 0.7603], ["O", 0.3027, 0.2191, 0.6062], ["Ta", 0.6218, 0.4513, 0.5586], ["O", 0.7812, 0.5278, 0.5137], ["Ta", 0.0749, 0.4568, 0.8223], ["O", 0.0247, 0.1493, 0.3571], ["O", 0.7062, 0.5598, 0.4134], ["Ta", 0.9929, 0.8246, 0.6002], ["O", 0.4548, 0.0944, 0.2889], ["O", 0.8471, 0.8381, 0.7412], ["O", 0.3105, 0.3347, 0.3233], ["O", 0.8368, 0.0539, 0.6769], ["O", 0.4798, 0.7793, 0.555], ["O", 0.3709, 0.6073, 0.7198], ["Ta", 0.3055, 0.1276, 0.5474], ["O", 0.7553, 0.8403, 0.4478], ["O", 0.1612, 0.2062, 0.2212], ["Ta", 0.3972, 0.2033, 0.8483], ["O", 0.2902, 0.469, 0.5218], ["O", 0.4735, 0.9813, 0.3919], ["O", 0.5363, 0.2414, 0.8016], ["O", 0.2199, 0.6361, 0.8012], ["O", 0.377, 0.8888, 0.749], ["O", 0.349, 0.1012, 0.6889], ["O", 0.9312, 0.5195, 0.4384], ["O", 0.9875, 0.8021, 0.2603], ["O", 0.583, 0.5889, 0.5135], ["O", 0.4037, 0.0316, 0.5758], ["O", 0.3939, 0.0503, 0.8793], ["O", 0.611, 0.5368, 0.7346], ["O", 0.2926, 0.5659, 0.2553], ["Ta", 0.9967, 0.573, 0.5053], ["O", 0.0185, 0.5307, 0.8786], ["O", 0.188, 0.1094, 0.8447], ["O", 0.1158, 0.3294, 0.8555], ["O", 0.9263, 0.6263, 0.3463], ["O", 0.4655, 0.8703, 0.2198], ["Ta", 0.9126, 0.5131, 0.6448], ["O", 0.8869, 0.8644, 0.3568], ["Ta", 0.1247, 0.2052, 0.8024], ["O", 0.1961, 0.3383, 0.4291], ["O", 0.2187, 0.2036, 0.5074], ["O", 0.4535, 0.862, 0.853], ["Sc", 0.8182, 0.6464, 0.7331], ["O", 0.6231, 0.3185, 0.213], ["O", 0.9207, 0.0949, 0.7963], ["Ta", 0.744, 0.6722, 0.4696], ["O", 0.6651, 0.2851, 0.4244], ["O", 0.8071, 0.4595, 0.7048], ["Ta", 0.0127, 0.8207, 0.3307], ["O", 0.0651, 0.9924, 0.6413], ["Ta", 0.6348, 0.2463, 0.2715], ["O", 0.4972, 0.9376, 0.6444], ["O", 0.8296, 0.7835, 0.5739], ["O", 0.0935, 0.2676, 0.6584], ["O", 0.7254, 0.0749, 0.5848], ["O", 0.9121, 0.3476, 0.6164], ["Ta", 0.2041, 0.4626, 0.6859], ["O", 0.6433, 0.1619, 0.7208], ["Ta", 0.3376, 0.9958, 0.3444], ["O", 0.0374, 0.4293, 0.5118], ["O", 0.3314, 0.3646, 0.6959], ["O", 0.4324, 0.4255, 0.2256], ["Sc", 0.222, 0.2071, 0.3826], ["O", 0.3258, 0.0368, 0.4784], ["Ta", 0.2155, 0.1637, 0.6739], ["Ta", 0.5116, 0.1146, 0.4422], ["O", 0.7727, 0.0552, 0.3675], ["O", 0.7702, 0.1862, 0.2719], ["Ta", 0.2924, 0.7353, 0.2482], ["O", 0.1807, 0.0168, 0.3257], ["H", 0.2127, 0.1733, 0.2013], ["H", 0.0322, 0.7663, 0.2368], ["H", 0.5038, 0.4011, 0.217], ["H", 0.5119, 0.9111, 0.1879], ["H", 0.4206, 0.9757, 0.8718], ["H", 0.54, 0.3892, 0.923], ["H", 0.0804, 0.6112, 0.8989], ["H", 0.8714, 0.5751, 0.8298]]}, "structure_after_r2scan": {"lattice_angstrom": [[10.97, 0.0, 0.0], [-5.485, 9.5, 0.0], [0.0, 0.0, 26.188]], "sites_fractional": [["W", 0.1342, 0.6721, 0.0505], ["S", 0.8007, 0.3386, 0.9908], ["S", 0.8021, 0.3391, 0.1109], ["W", 0.3009, 0.0057, 0.0502], ["S", 0.9674, 0.672, 0.9907], ["S", 0.9681, 0.6725, 0.1106], ["W", 0.1338, 0.1722, 0.0506], ["S", 0.801, 0.8392, 0.9907], ["S", 0.8013, 0.8391, 0.1107], ["W", 0.3012, 0.5059, 0.0506], ["S", 0.9675, 0.172, 0.9905], ["S", 0.9676, 0.1724, 0.1107], ["W", 0.4675, 0.8387, 0.0501], ["S", 0.1347, 0.5053, 0.9906], ["S", 0.1343, 0.5055, 0.1106], ["W", 0.4673, 0.3387, 0.0512], ["S", 0.134, 0.0057, 0.9904], ["S", 0.1345, 0.0054, 0.1105], ["W", 0.6344, 0.673, 0.0507], ["S", 0.3006, 0.3388, 0.991], ["S", 0.3003, 0.339, 0.1104], ["W", 0.8013, 0.0057, 0.0507], ["S", 0.4677, 0.6721, 0.9904], ["S", 0.4675, 0.6726, 0.1106], ["W", 0.6345, 0.1728, 0.0511], ["S", 0.3007, 0.8387, 0.9902], ["S", 0.3009, 0.8393, 0.1097], ["W", 0.8018, 0.5054, 0.051], ["S", 0.4686, 0.1729, 0.9915], ["S", 0.4663, 0.1711, 0.1109], ["W", 0.9674, 0.8388, 0.0506], ["S", 0.6353, 0.5059, 0.9917], ["S", 0.6349, 0.5063, 0.1108], ["W", 0.9677, 0.3386, 0.0505], ["S", 0.6347, 0.0065, 0.9907], ["S", 0.6339, 0.0053, 0.1104], ["O", 0.9078, 0.3546, 0.3611], ["O", 0.6848, 0.3782, 0.3227], ["O", 0.4735, 0.3432, 0.8944], ["O", 0.4833, 0.6229, 0.8087], ["O", 0.949, 0.7504, 0.4781], ["O", 0.943, 0.7011, 0.6646], ["Ta", 0.4431, 0.4869, 0.7573], ["O", 0.3439, 0.3234, 0.7996], ["O", 0.2994, 0.5431, 0.622], ["O", 0.3891, 0.1493, 0.3935], ["O", 0.0718, 0.3204, 0.283], ["O", 0.8157, 0.5468, 0.8006], ["Ta", 0.5365, 0.9655, 0.5699], ["O", 0.1331, 0.9321, 0.5464], ["O", 0.0049, 0.6387, 0.5807], ["O", 0.146, 0.3737, 0.7593], ["O", 0.262, 0.8106, 0.3087], ["O", 0.0784, 0.0074, 0.4323], ["O", 0.9408, 0.143, 0.4604], ["O", 0.1674, 0.7287, 0.4897], ["Ta", 0.8069, 0.9724, 0.7436], ["O", 0.1259, 0.1133, 0.7394], ["O", 0.733, 0.4291, 0.6107], ["O", 0.0095, 0.1781, 0.5604], ["Ta", 0.8883, 0.0053, 0.4087], ["O", 0.0884, 0.5347, 0.6815], ["Ta", 0.9126, 0.1744, 0.6168], ["O", 0.8956, 0.3459, 0.7925], ["O", 0.5245, 0.5077, 0.604], ["Ta", 0.4681, 0.0179, 0.701], ["Ta", 0.9169, 0.2184, 0.3239], ["O", 0.1672, 0.8418, 0.3939], ["Sc", 0.7206, 0.3323, 0.7673], ["O", 0.1429, 0.6934, 0.2112], ["Ta", 0.2713, 0.3731, 0.2623], ["Ta", 0.1134, 0.2917, 0.493], ["O", 0.5697, 0.0395, 0.4999], ["Ta", 0.4231, 0.5805, 0.5675], ["Ta", 0.8073, 0.4542, 0.3831], ["Ta", 0.4261, 0.7644, 0.7958], ["Ta", 0.1399, 0.8877, 0.4611], ["O", 0.5052, 0.276, 0.5293], ["O", 0.6196, 0.8859, 0.7604], ["O", 0.3062, 0.2166, 0.6072], ["Ta", 0.6252, 0.4476, 0.5606], ["O", 0.7844, 0.524, 0.5152], ["Ta", 0.0715, 0.4515, 0.8205], ["O", 0.0298, 0.1458, 0.3589], ["O", 0.7121, 0.5554, 0.4143], ["Ta", 0.9953, 0.8196, 0.6009], ["O", 0.4625, 0.0902, 0.2908], ["O", 0.8445, 0.8298, 0.7416], ["O", 0.3158, 0.3336, 0.3248], ["O", 0.8411, 0.0507, 0.6777], ["O", 0.4842, 0.7756, 0.5558], ["O", 0.3766, 0.6002, 0.7207], ["Ta", 0.3087, 0.1239, 0.5487], ["O", 0.7614, 0.8351, 0.4486], ["O", 0.1661, 0.2038, 0.2226], ["Ta", 0.3952, 0.1955, 0.8487], ["O", 0.2924, 0.4621, 0.5234], ["O", 0.4776, 0.9769, 0.3933], ["O", 0.5288, 0.2321, 0.7997], ["O", 0.2242, 0.6296, 0.8016], ["O", 0.3794, 0.8824, 0.7504], ["O", 0.345, 0.0912, 0.69], ["O", 0.9333, 0.5123, 0.4396], ["O", 0.9941, 0.796, 0.2617], ["O", 0.5857, 0.5831, 0.5144], ["O", 0.4059, 0.0281, 0.5778], ["O", 0.3953, 0.0441, 0.8791], ["O", 0.6141, 0.518, 0.7357], ["O", 0.2981, 0.563, 0.2568], ["Ta", 0.9997, 0.5685, 0.5057], ["O", 0.0088, 0.5297, 0.8735], ["O", 0.1867, 0.1045, 0.8448], ["O", 0.1098, 0.3249, 0.8553], ["O", 0.9348, 0.6233, 0.3483], ["O", 0.4595, 0.8657, 0.2194], ["Ta", 0.9199, 0.5117, 0.6456], ["O", 0.8939, 0.8606, 0.3571], ["Ta", 0.1227, 0.2014, 0.8036], ["O", 0.1987, 0.3339, 0.4305], ["O", 0.2193, 0.1968, 0.5083], ["O", 0.4558, 0.8542, 0.8538], ["Sc", 0.8219, 0.6409, 0.7348], ["O", 0.6249, 0.313, 0.2132], ["O", 0.9193, 0.0879, 0.7977], ["Ta", 0.7483, 0.667, 0.4707], ["O", 0.6701, 0.2807, 0.4248], ["O", 0.8169, 0.4581, 0.7059], ["Ta", 0.0214, 0.8181, 0.3318], ["O", 0.0669, 0.9885, 0.6415], ["Ta", 0.6405, 0.244, 0.2717], ["O", 0.4953, 0.9286, 0.6456], ["O", 0.8322, 0.7768, 0.5738], ["O", 0.0986, 0.2653, 0.6581], ["O", 0.7258, 0.0746, 0.5869], ["O", 0.9168, 0.3444, 0.618], ["Ta", 0.2086, 0.4585, 0.6862], ["O", 0.6424, 0.1583, 0.7199], ["Ta", 0.344, 0.9912, 0.3455], ["O", 0.0401, 0.4245, 0.5129], ["O", 0.3335, 0.3585, 0.6973], ["O", 0.4386, 0.4187, 0.2274], ["Sc", 0.2282, 0.2039, 0.3828], ["O", 0.33, 0.0336, 0.4799], ["Ta", 0.2161, 0.158, 0.6748], ["Ta", 0.5159, 0.1116, 0.4432], ["O", 0.7765, 0.0492, 0.3679], ["O", 0.7751, 0.1831, 0.2726], ["Ta", 0.2891, 0.7281, 0.2485], ["O", 0.1868, 0.0157, 0.3284], ["H", 0.2173, 0.174, 0.201], ["H", 0.0339, 0.7561, 0.2375], ["H", 0.51, 0.3955, 0.217], ["H", 0.4926, 0.9106, 0.1866], ["H", 0.4211, 0.969, 0.8726], ["H", 0.5475, 0.3975, 0.9188], ["H", 0.067, 0.61, 0.8946], ["H", 0.8746, 0.5617, 0.8302]]}, "definitions": "The barrier for holes is the channel's valence edge less the insulator's, and that for electrons is the insulator's conduction edge less the channel's. By our own rule, the glass's valence edge passes over one filled level for every 20 anions, which in oxides usually puts it 0.2 to 0.7 eV under the highest, and with nitrogen can put it further. Its conduction edge passes over up to as many empty levels that are spread over fewer than ten atoms.", "run_times": ["r²SCAN and HSE06 on the channel in our DFT code, 2 runs (3 to 12 atoms): 22 to 28 s each on 16 vCPUs (AMD EPYC, Intel Xeon).", "melt, quench and vibrations of the glass with PET-MAD, 6 runs (102 atoms): 1,667 to 2,326 s each on 4 vCPUs (AMD EPYC).", "r²SCAN relaxation of the glass in our DFT code, 6 runs (102 atoms): 134 to 610 s each on 16 vCPUs (AMD EPYC, Intel Xeon).", "levels of the glass in our DFT code, once with HSE06 and twice with dielectric-dependent PBE0, 6 runs (102 atoms): 219 to 523 s each on 16 vCPUs (AMD EPYC, Intel Xeon).", "melt and quench of the film with PET-MAD, 16 runs (121 atoms): 1,872 to 2,459 s each on 4 vCPUs (AMD EPYC).", "relaxation of the sheet on the film with PET-MAD and D3, 16 runs (157 atoms): 323 to 616 s each on 4 vCPUs (AMD EPYC).", "r²SCAN+rVV10 relaxation of the stack in our DFT code, 16 runs (157 atoms): 62 to 310 s each on 16 vCPUs (AMD EPYC, Intel Xeon)."]}